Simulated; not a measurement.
{"what": "The passage of one Pt atom through monolayer 1H-MoSe₂ with two neighbouring empty Se columns.", "series": ["Metals through monolayer 1H-MoSe₂ with two neighbouring empty Se columns (the metal changes)", "Pt through openings in monolayer 1H-MoSe₂ (the opening changes)"], "method": "Plane-wave PAW DFT in our DFT code, with a smooth cutoff about 570 eV, Gaussian smearing of 0.01 eV, a dipole correction and a search for lower electronic states at each minimum and top. Structures, and every value that names no other method, are from r²SCAN+rVV10 on Γ alone, at its own lattice constant. The values of HSE06+rVV10, rev-vdW-DF2, RPBE are single points at those structures, and not their own minima or saddles. HSE06's rVV10 has our DFT code's own fitted damping. RPBE has no dispersion. Each value under energies includes the change that r²SCAN+rVV10 gave on a Γ-centred 3×3 k-mesh. The periodic cell is neutral, with one guest, and the sheet free-standing, with no substrate, metal film or field. Energies are static, with no zero-point or thermal terms, and with collinear spin and no spin–orbit coupling.", "search": "The learned potential PET-MAD-S 1.6 proposed the structures: it dropped the atom on up to ten spots of each face (or of one, where they're alike) and put it at 16 random places in the sheet, all within 3.1 Å of the defect's middle, and relaxed 9 ways through, of which 1 had its minima relaxed in DFT. The minima and tops given here were then relaxed in r²SCAN+rVV10, with every atom free and the cell fixed, the tops by a climbing elastic band. The atom was also dropped into the widest channel in r²SCAN+rVV10 itself. The path is the lowest over all those hops, which may be joined through copies by symmetry. Hops that looked far lower than the highest weren't climbed. No path was tried on which the atom stays behind in place of one of the sheet's, so a lower route may exist.", "lab_check": "The barriers are unchecked, as we found no measured one for a metal's passage through a known opening. Against related measurements, mostly on supported sheets or bulk crystals, r²SCAN+rVV10 missed two of our marks. Taking a top under the free atom's energy plus 0.3 eV as passable, it gave 4 of 5 reported outcomes (3 of them inferred with DFT's help), but not the only one that was blocked, Au at bilayer silica. For K on graphene it gave a binding 46% (0.46 eV) stronger, and a height just over 7% lower, than those on graphite, against marks of 25% and 7%. It met our marks on 6 bond lengths in graphene's holes (1.2% off on average; 4 are EXAFS fits of N-doped carbon powders) and on adatoms' sites and magnetism (5 of 6 right, but not Co's site).", "known_errors": "The search can miss a lower path or minimum. A second one, with other random starts and twice the effort, moved 5 of 58 random cases' barriers by over 0.1 eV: one down by 0.4 eV (53%), and four up by 8 to 14%. Another learned potential led DFT to a barrier over 0.1 eV lower in 2 of 27 (by 4 to 5%), and to such a deeper minimum in 1 of 28 (by 7% of its binding). Cells about twice as large moved 10 barriers by 0.05 eV on average (1.5% of their mean, but 45% of the smallest), and their binding energies by up to 7%, though the cases that depend most on the k-mesh weren't among them. In 4 cases VASP, on the same structures, differed by up to 0.02 eV in the barrier (at most 8%) and up to 0.13 eV in the binding energy (29% of that one).", "definitions": "A minimum counts if the guest has pulled none of the sheet's atoms from its place and lies within 3.9 Å of the defect's axis, or else only where no other was found. A landing is the lowest such one that an atom dropped from that side relaxed into, which can lie within the sheet, or at which the proposed paths stopped at over 2.2 Å from the middle on that side, if the way from there has the same top. A barrier is the path's top over that landing, so it leaves out the energy to get away again afterwards. The binding energy is the free atom's and the empty sheet's, less that of the deepest minimum that counts, which needn't lie on the path. A height is over the sheet's middle plane, as that lies about the atom. The solid metal is fcc Pt.", "empty_sheet": {"cell": "Mo27Se50", "unstrained_lattice_constant_A": 3.304, "faces_are_alike": true, "widest_straight_channel_radius_to_the_nuclei_A": 2.0, "cell_moment_muB": {"r²SCAN+rVV10": 0.0, "HSE06+rVV10": 0.0, "rev-vdW-DF2": 0.0, "RPBE": 0.0}, "highest_filled_and_lowest_empty_level_from_the_upper_vacuum_eV": {"r²SCAN+rVV10": [-5.41, -4.77], "HSE06+rVV10": [-5.7, -4.52]}, "about": "This is the lowest form that was found from starts near the plain cut. One whose atoms have hopped to other sites could be lower.", "largest_move_as_the_opening_relaxed_A": 1.86}, "free_atom_moment_muB": {"r²SCAN+rVV10": 2.0, "HSE06+rVV10": 2.0, "rev-vdW-DF2": 2.0, "RPBE": 2.0}, "outcome": "In r²SCAN+rVV10 the opening holds the atom 2.7 eV more tightly than the perfect sheet does, so getting away costs more than passing.", "energies": {"barrier_from_above_eV": {"r²SCAN+rVV10": 0.23, "HSE06+rVV10": 0.26, "rev-vdW-DF2": 0.14, "RPBE": 0.28}, "binding_energy_eV": {"r²SCAN+rVV10": 5.69, "HSE06+rVV10": 5.45, "rev-vdW-DF2": 5.54, "RPBE": 4.34}, "top_over_the_free_atom_eV": {"r²SCAN+rVV10": -5.46, "HSE06+rVV10": -5.18, "rev-vdW-DF2": -5.4, "RPBE": -4.06}, "deepest_minimum_over_the_solid_metal_eV": {"r²SCAN+rVV10": 0.42}, "top_over_the_solid_metal_eV": {"r²SCAN+rVV10": 0.65}, "deepest_minimum_over_an_adatom_on_the_perfect_sheet_eV": {"r²SCAN+rVV10": -2.7, "HSE06+rVV10": -2.62, "rev-vdW-DF2": -2.59, "RPBE": -2.3}, "top_over_an_adatom_on_the_perfect_sheet_eV": {"r²SCAN+rVV10": -2.47, "HSE06+rVV10": -2.35, "rev-vdW-DF2": -2.45, "RPBE": -2.02}}, "agreement": {"barrier_from_above": "The 4 functionals span 0.14 eV (61% of r²SCAN+rVV10's value), and agree on the sign.", "binding_energy": "The 4 functionals span 1.35 eV (24% of r²SCAN+rVV10's value), and agree on the sign.", "top_over_the_free_atom": "The 4 functionals span 1.40 eV (26% of r²SCAN+rVV10's value), and agree on the sign."}, "landing_from_above": {"height_A": 1.19, "nearest_neighbours_A": {"Mo": [2.42, 2.48, 3.06], "Se": [2.57, 2.61]}, "guest_hirshfeld_moment_muB": 0.0, "guest_bader_charge_e": -0.49, "largest_move_of_a_sheet_atom_A": 0.25, "cell_moment_muB": {"r²SCAN+rVV10": 0.0, "HSE06+rVV10": 0.0, "rev-vdW-DF2": 0.0, "RPBE": 0.0}, "highest_filled_and_lowest_empty_level_from_the_upper_vacuum_eV": {"r²SCAN+rVV10": [-5.36, -4.82], "HSE06+rVV10": [-5.63, -4.68]}}, "top_of_the_path": {"height_A": 0.47, "nearest_neighbours_A": {"Mo": [2.31, 2.52, 2.66], "Se": [2.62]}, "guest_hirshfeld_moment_muB": 0.0, "guest_bader_charge_e": -0.51, "largest_move_of_a_sheet_atom_A": 0.38, "cell_moment_muB": {"r²SCAN+rVV10": 0.0, "HSE06+rVV10": 0.0, "rev-vdW-DF2": 0.0, "RPBE": 0.0}, "highest_filled_and_lowest_empty_level_from_the_upper_vacuum_eV": {"r²SCAN+rVV10": [-5.38, -4.93], "HSE06+rVV10": [-5.65, -4.85]}, "energy_of_bending_the_sheet_alone_eV": 0.54}, "path": {"about": "From above to below, in r²SCAN+rVV10, without the finer mesh. Energies count from the landing from above, and the images' include the smearing's entropy.", "steps": [{"minimum_eV": 0.0, "height_A": 1.19, "nearest_neighbours_A": {"Mo": [2.42, 2.48, 3.06], "Se": [2.57, 2.61]}}, {"hop": "climbed", "top_eV": 0.22, "images_height_A": [1.19, 1.06, 0.47, -0.73, -1.19], "images_eV": [0.0, 0.04, 0.22, 0.14, 0.0], "images_cell_moment_muB": [0, 0, 0, 0, 0]}, {"minimum_eV": 0.0, "height_A": -1.19, "nearest_neighbours_A": {"Mo": [2.42, 2.48, 3.06], "Se": [2.57, 2.61]}}], "crosses_this_far_from_the_axis_A": 2.9}, "structures": {"about": "Cartesian positions in Å, from r²SCAN+rVV10, of the guest and of 24 of the sheet's atoms about its way.", "cell": [[14.866, 8.583, 0.0], [-14.866, 8.583, 0.0], [0.0, 0.0, 17.0]], "empty": ["Mo 4.09 -3.28 0.00", "Mo 2.14 -0.85 0.00", "Se 3.93 -1.35 1.68", "Se 3.93 -1.35 -1.68", "Mo 5.65 -0.39 0.00", "Mo -0.38 -0.86 0.00", "Mo -2.23 2.57 0.00", "Se -2.41 4.35 1.70", "Se -2.41 4.35 -1.70", "Mo 0.11 2.32 0.00", "Se 0.83 0.56 1.72", "Se 0.83 0.56 -1.72", "Mo -0.78 5.26 0.00", "Se 0.81 4.11 1.64", "Se 0.81 4.11 -1.64", "Mo 4.16 2.47 0.00", "Se 5.73 1.48 1.66", "Se 5.73 1.48 -1.66", "Mo 2.55 5.16 0.00", "Se 4.18 4.30 1.67", "Se 4.18 4.30 -1.67", "Mo 0.88 -3.24 0.00", "Se -2.21 -1.35 1.67", "Se -2.21 -1.35 -1.67"], "landing_from_above": ["Pt 3.11 0.90 1.22", "Mo 4.06 -3.33 -0.02", "Mo 2.08 -0.95 -0.07", "Se 3.96 -1.51 1.74", "Se 3.94 -1.39 -1.68", "Mo 5.63 -0.42 0.09", "Mo -0.41 -0.91 -0.01", "Mo -2.22 2.55 0.00", "Se -2.39 4.34 1.70", "Se -2.39 4.34 -1.70", "Mo 0.12 2.26 0.01", "Se 0.64 0.56 1.85", "Se 0.76 0.48 -1.75", "Mo -0.75 5.24 0.00", "Se 0.88 4.10 1.60", "Se 0.88 4.07 -1.61", "Mo 4.22 2.71 0.05", "Se 5.77 1.55 1.73", "Se 5.71 1.51 -1.58", "Mo 2.60 5.22 0.00", "Se 4.23 4.47 1.74", "Se 4.21 4.43 -1.74", "Mo 0.84 -3.31 -0.01", "Se -2.25 -1.38 1.66", "Se -2.24 -1.39 -1.68"], "top_of_the_path": ["Pt 2.49 1.51 0.49", "Mo 4.06 -3.28 0.00", "Mo 2.08 -0.92 -0.02", "Se 3.92 -1.36 1.67", "Se 3.94 -1.34 -1.66", "Mo 5.67 -0.38 0.03", "Mo -0.45 -0.98 -0.03", "Mo -2.32 2.59 -0.03", "Se -2.42 4.36 1.70", "Se -2.42 4.39 -1.72", "Mo -0.02 2.24 0.00", "Se 0.49 0.44 1.81", "Se 0.63 0.46 -1.75", "Mo -0.77 5.24 0.00", "Se 0.85 4.05 1.62", "Se 0.85 4.06 -1.59", "Mo 4.41 2.73 0.10", "Se 5.86 1.51 1.72", "Se 5.78 1.51 -1.63", "Mo 2.61 5.19 0.03", "Se 4.26 4.47 1.80", "Se 4.23 4.40 -1.71", "Mo 0.83 -3.32 -0.01", "Se -2.29 -1.43 1.64", "Se -2.28 -1.43 -1.71"]}, "run_times": ["relaxation with r²SCAN+rVV10 in our DFT code (3 atoms): 7 s on 8 vCPUs (AMD EPYC).", "starting structures, relaxed by the learned potential PET-MAD-S 1.6 (77 atoms): 75 s on 4 vCPUs (AMD EPYC).", "r²SCAN+rVV10 relaxations in our DFT code, with searches for lower electronic states, 27 runs (77 to 78 atoms): 180 to 1,369 s each on 16 vCPUs (AMD EPYC, AMD EPYC 9755).", "a search for resting places and paths, by the learned potential PET-MAD-S 1.6 (78 atoms): 882 s on 8 vCPUs (AMD EPYC).", "r²SCAN+rVV10 climbing elastic band in our DFT code, with a search for lower electronic states at its top, 3 runs (78 atoms): 575 to 699 s each on 16 vCPUs (AMD EPYC).", "single points in our DFT code, with searches for lower electronic states, by r²SCAN+rVV10, rev-vdW-DF2, RPBE, 5 runs (1 to 78 atoms): 229 to 2,097 s each on 16 vCPUs (AMD EPYC, Intel Xeon).", "HSE06+rVV10 single point in our DFT code, started from r²SCAN+rVV10's, with searches for lower electronic states, 5 runs (1 to 78 atoms): 45 to 93 s each on one H200.", "single points in our DFT code, with searches for lower electronic states, by r²SCAN+rVV10 (77 atoms): 293 s on 16 vCPUs (AMD EPYC).", "r²SCAN+rVV10 relaxation of the solid metal in our DFT code (1 atoms): 10 s on 8 vCPUs (AMD EPYC)."]}